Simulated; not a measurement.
{"material": "amorphous Si₉₂Zr₈ oxynitride with 84% N", "nominal_atomic_percent": {"N": 49.12, "O": 9.36, "Si": 38.2, "Zr": 3.32}, "how_its_cells_were_made": "The learned potential PET-MAD-S 1.6 cooled 6 melts of about 100 atoms (starting temperature 3500 to 4300 K) at 78 to 94 K/ps, with its pressure corrected to DFT's, to 45% of their starting temperature, and then to 300 K in a few ps. VASP, in r²SCAN+rVV10 without spin, then relaxed each glass's atoms and volume at 0 K. Springs kept the hot anions from pairing. So fast a quench leaves more disorder than a real glass has, and the composition may really crystallise or unmix.", "cell": "Number 1 of 6. One cell's values scatter about the glass's.", "atoms_in_the_cell": {"N": 50, "O": 9, "Si": 39, "Zr": 3}, "structure": {"method": "A learned potential's quench, last relaxed in r²SCAN+rVV10 by our DFT code.", "cubic_cell_side_angstrom": 10.414, "positions_angstrom": {"N": [[4.99, 9.02, 4.21], [6.68, 6.09, 0.03], [9.67, 3.9, 6.0], [3.04, 0.56, 4.66], [6.29, 2.55, 2.45], [1.39, 7.93, 0.63], [8.51, 8.21, 7.49], [7.66, 6.36, 5.57], [6.0, 1.13, 4.55], [2.49, 5.96, 2.19], [3.47, 5.7, 7.21], [5.55, 1.11, 9.33], [8.28, 0.24, 8.38], [6.78, 6.88, 3.12], [9.07, 8.63, 4.78], [4.46, 6.66, 9.64], [4.55, 4.41, 0.98], [10.29, 5.04, 3.15], [3.24, 9.72, 10.13], [6.96, 9.94, 2.62], [0.41, 10.14, 4.01], [4.38, 0.61, 2.1], [7.96, 0.83, 0.45], [3.51, 2.97, 3.16], [8.31, 5.38, 8.11], [0.01, 6.67, 6.46], [5.99, 4.66, 6.29], [0.34, 9.48, 6.87], [8.59, 4.17, 0.52], [10.41, 2.38, 10.35], [1.63, 1.2, 2.06], [2.45, 5.29, 4.74], [5.2, 3.94, 8.69], [5.18, 8.38, 1.35], [9.46, 6.5, 0.2], [3.54, 0.62, 7.5], [0.21, 2.5, 4.21], [6.54, 8.88, 9.43], [8.04, 4.06, 3.72], [2.31, 5.34, 9.84], [3.8, 3.1, 6.0], [2.08, 7.79, 8.3], [5.21, 4.58, 3.87], [9.39, 8.89, 1.82], [0.82, 7.42, 3.33], [9.07, 1.03, 5.92], [0.02, 9.19, 9.55], [2.54, 8.07, 5.57], [2.9, 8.92, 2.65], [6.54, 9.81, 6.62]], "O": [[9.24, 1.15, 2.48], [6.12, 7.07, 7.58], [0.4, 4.55, 8.29], [7.68, 2.73, 9.19], [2.78, 1.83, 9.94], [4.81, 6.74, 5.11], [6.72, 2.12, 7.0], [1.83, 3.65, 1.13], [1.33, 1.89, 6.56]], "Si": [[6.07, 8.43, 2.86], [8.2, 5.57, 9.85], [9.66, 3.92, 4.22], [2.91, 4.91, 0.94], [2.02, 7.61, 2.12], [3.1, 1.32, 3.03], [3.9, 9.55, 1.36], [4.51, 4.31, 7.11], [5.0, 3.59, 2.41], [5.24, 5.14, 10.01], [10.11, 8.08, 0.44], [0.3, 1.18, 3.15], [1.79, 8.82, 9.66], [8.69, 2.43, 0.06], [2.93, 1.49, 6.25], [8.4, 10.34, 1.81], [3.32, 6.5, 5.67], [7.0, 0.14, 9.62], [1.24, 7.99, 6.79], [3.22, 9.21, 4.35], [5.71, 7.62, 10.31], [6.2, 2.52, 8.6], [5.63, 10.12, 5.27], [7.67, 0.75, 6.9], [9.53, 9.43, 8.15], [7.02, 5.78, 7.04], [1.54, 2.07, 0.57], [9.93, 9.99, 5.45], [9.84, 5.15, 7.18], [1.35, 5.78, 3.49], [8.9, 7.44, 5.97], [3.58, 4.0, 4.51], [6.16, 6.04, 4.53], [6.87, 8.5, 7.76], [3.02, 6.4, 8.73], [10.11, 8.66, 3.4], [5.94, 0.95, 2.81], [3.77, 0.72, 9.14], [10.34, 2.31, 5.89]], "Zr": [[6.57, 3.11, 4.81], [0.38, 4.57, 10.23], [8.33, 5.47, 2.28]]}}, "density": {"method": "The volume that VASP's r²SCAN+rVV10 gave after the learned potential's quench.", "known_error": "It was 4% from the measured density (root mean square) in 45 oxide glasses and dense films.", "g_per_cm3": 3.25}, "thermal_conductivity": {"method": "Calculated by the harmonic theory of Allen and Feldman, in r²SCAN+rVV10 without spin, by our plane-wave PAW DFT code. That relaxed the cell's atoms again at its volume, to 0.003 eV/Å, and found its force constants by perturbation theory, at 500 eV and Γ. They were interpolated to 4×4×4 wavevectors, with the long-ranged forces of the Born charges. A mode's diffusivity sums its couplings to the others by the heat flux, and we gave that sum's delta function a Gaussian's standard deviation of 1.8 meV, which is four spacings of the lower half of the modes. The modes have Bose–Einstein statistics, and the structure is frozen at every temperature. Anharmonicity, the long free paths of sound waves, any electrons' heat and a film's interfaces are left out.", "known_error": "It usually reads low, and it failed its check on films. For about 55 bulk oxide glasses at room temperature, it gave a median 0.8 of the measured value, and 0.65 to 1.1 for eight in ten. About a quarter of those were measured as diffusivities, which we multiplied by our own heat capacities. For 19 oxide and nitride films the median was 0.8 too, but that range was 0.5 to 1.6, and it predicted the changes between one laboratory's films no better than assuming none. In–Zn and In–Ga–Zn oxides read 0.45 to 0.75, and no oxide of Hf or Zr could be checked. Other temperatures are nearly unchecked, and the cold values can be much lower still, as Si₃N₄'s was at 100 K.", "cautions": ["Some of these results are doubtful; see the notes after them."], "at_300_k_w_per_m_k": 1.29, "along_x_y_and_z_at_300_k_w_per_m_k": [1.21, 1.33, 1.34], "by_temperature_w_per_m_k": {"100 K": 0.454, "150 K": 0.75, "200 K": 0.983, "250 K": 1.16, "300 K": 1.29, "400 K": 1.48, "500 K": 1.58, "600 K": 1.65}, "notes_on_the_results": {"cautions": ["In this cell, halving or doubling the Gaussian changes the value at 100 K by 11%."]}}, "dielectric_response": {"method": "Perturbation theory in r²SCAN+rVV10 by our DFT code, on a shifted 2×2×2 mesh, with the ions' part from the harmonic modes at Γ. One soft mode can dominate that part in a cell.", "known_error": "These weren't themselves checked against measurements. In 356 oxide cells both constants were a median 2% above those of a method in VASP, whose static constant erred by about 25% against measured oxides. That one was 1.6 to 1.8 times too high for five of nine films with much La or Zr, and only 0.4 to 0.6 of the four highest measured constants, those of Nb₂O₅, SrTa₂O₆, LaLuO₃ and a bismuth borate.", "electronic_dielectric_constant": 4.19, "static_dielectric_constant": 9.32, "mean_born_charges_e": {"N": -2.48, "O": -2.09, "Si": 3.32, "Zr": 4.48}}, "run_times": ["r²SCAN+rVV10 relaxation, perturbation theory with a field and Allen–Feldman sums in our DFT code (101 atoms): 395 s on 16 vCPUs (AMD EPYC)."]}